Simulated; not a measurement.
{"formula": "NiCu3", "space_group": "R-3m", "property": "surface energy and work function", "of": {"face": "(1 0 -1 1)", "terminations": ["Cu, with Cu at 0.54 Å and Ni at 1.08 Å beneath it as cut", "Cu, with Ni at 0.54 Å beneath it as cut"]}, "method": {"name": "r²SCAN on a slab", "program": "dft", "known_error": "In our r²SCAN tests on four faces of Fe and Ni, work functions were 0.25 to 1.0 eV too low, and Fe's mean surface energy matched measurement; other magnets' are untested."}, "notes": ["The slab was started in the crystal's magnetic order, and no other was tried at the face.", "The surface stress is rough: in our test on one face of a metal, it went from 0.8 to 1.9 N/m with the mesh and the thickness.", "The moments are sizes, for each element's outermost atoms, however deep those lie. Each is within a sphere whose radius is about 0.4 of its atom's shortest bond, so a change in that bond at the face changes the value by that alone.", "The cut breaks 43.6 Cu–Cu (2.50 to 2.53 Å), 9.7 Ni–Cu (2.49 Å) and 9.7 Ni–Ni (2.50 Å) bonds per nm², for the two new faces together.", "The slab's two sides differ, so its energy and stress are their means, and any pair of numbers is in the order of the terminations.", "The slab is bare and stoichiometric. A learned potential (PET-OMat) chose its cut and starting positions, from which r²SCAN relaxed it, with its middle held. A reconstruction may have been missed, and no other thickness was tried."], "caution": "The crystal's structure or ground state is in some doubt; see the notes after the results.", "structure": {"cell": {"a": 2.503, "c": 24.64}, "sites": [["Ni", "3a", 0, 0, 0], ["Cu", "3b", 0, 0, 0.5], ["Cu", "6c", 0, 0, 0.251]], "relaxed_in": "r²SCAN", "starting_structure": "a calculated one from the Alexandria database", "slab": {"atoms": 20, "thickness_A": 10.8, "surface_cell": {"a": 2.5, "b": 8.34, "gamma": 98.6}}}, "values": {"mean_surface_energy_J_per_m2": 1.93, "work_function_eV": [4.65, 4.62], "mean_tensile_surface_stress_averaged_over_directions_N_per_m": 1.4, "outer_atoms_move_out_from_slab_middle_A": [{"Cu": -0.08}, {"Cu": -0.1}], "moment_within_spheres_of_topmost_atoms_μB": [{"Ni": 0.56}, {"Ni": 0.59}], "their_moment_within_spheres_in_the_crystal_μB": [{"Ni": 0.42}, {"Ni": 0.42}]}, "ground_state": {"method": "r²SCAN", "program": "dft", "energy_above_hull_meV_per_atom": 16, "magnetic_order": "ferromagnetic", "kind_of_order_is_decided_in_this_method": false}, "notes_on_the_results": {"notes": ["Another cut of this face gives 1.92 J/m².", "The remaining notes are on the crystal's structure and ground state.", "The magnetic order is undecided, since the lowest states are too close to rank with confidence. DFT often gives a metal weak moments that the real one lacks, so this one's may not be real."]}, "run_times": {"this_property": ["The learned potential PET-OMat, first guess at the structure, which DFT may not use (4 atoms): 9 s on 4 vCPUs (AMD EPYC).", "The learned potential PET-OMat, screening and relaxations of candidate slabs, 3 runs (at most 96 atoms): from 16 s (1 face) to 89 s (13 faces) on 16 vCPUs, summing to 2.2 min.", "r²SCAN relaxation in a fixed cell, 4 runs (spin-polarised, cell with vacuum, 4 steps): from 16 s (8 atoms, 225 k-points) to 2.6 min (40 atoms, 45 k-points) on 16 vCPUs (AMD EPYC), summing to 5.6 min.", "r²SCAN single point, 3 runs (spin-polarised): from 42 s (8 atoms, 484 k-points, cell with vacuum) to 2.7 min (4 atoms, 4,774 k-points) on 4 vCPUs (AMD EPYC), summing to 4.6 min.", "r²SCAN single point, 5 runs (spin-polarised): from 50 s (4 atoms, 4,928 k-points) to 4.0 min (40 atoms, 88 k-points, cell with vacuum) on 16 vCPUs (AMD EPYC), summing to 10 min.", "Together these used 5.1 vCPU-hours.", "These runs were for 4 cuts of its faces together."]}}